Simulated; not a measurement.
{"formula": "MgHfP2", "space_group": "R-3m", "property": "plasma frequency and Fermi velocity", "method": {"name": "r²SCAN", "program": "The DFT code and BoltzTraP2 26.3.1", "known_error": "In our tests on 28 metals, its plasma frequencies missed the measured ones by 13% in the median and were mostly too high, most of all in the magnets Fe and FeSn, at 1.7 and 2.6 times the measured."}, "notes": ["BoltzTraP2 interpolated the bands from 728 irreducible k-points. The sums over the Fermi surface are at 300 K, without spin–orbit coupling. The plasma frequency is Drude's, unscreened. All electrons are taken to have one mean free path λ, which isn't calculated. Correlations that make electrons heavier are left out."], "structure": {"cell": {"a": 3.737, "c": 18.595}, "sites": [["Mg", "3a", 0, 0, 0], ["Hf", "3b", 0, 0, 0.5], ["P", "6c", 0, 0, 0.2476]], "relaxed_in": "r²SCAN", "starting_structure": "a calculated one from the Alexandria database"}, "values": {"plasma_frequency_eV": 2.28, "rms_fermi_velocity_1e5_m_per_s": 5.23, "resistivity_times_mean_free_path_1e-16_ohm_m2": 50.9, "lowest_plasma_frequency_eV": 2.03, "highest_plasma_frequency_eV": 2.4, "resistivity_times_mean_free_path_along_best_axis_1e-16_ohm_m2": 46.9, "resistivity_times_mean_free_path_along_worst_axis_1e-16_ohm_m2": 61.2}, "ground_state": {"method": "r²SCAN", "program": "dft", "energy_above_hull_meV_per_atom": 18, "magnetic_order": "none"}, "notes_on_the_results": {"notes": ["The plasma frequency is 2.40 eV in the ab plane and 2.03 along c, with a root mean square of 2.28. On their own k-mesh, these sums have 0.14 states per eV and atom at the Fermi level.", "The resistivity times λ is 46.9 × 10⁻¹⁶ Ω m² in the ab plane and 61.2 along c, with a harmonic mean of 50.9."]}, "run_times": {"this_property": ["r²SCAN single point with band energies, 4 runs (4 atoms, 784 k-points): from 9 s (bands at 132 k-points) to 15 s (bands at 320 k-points) on 4 vCPUs (AMD EPYC), summing to 52 s.", "r²SCAN single point with band energies (4 atoms, 784 k-points, bands at 728 k-points): 6 s on 16 vCPUs (AMD EPYC).", "BoltzTraP2, band interpolation and Boltzmann transport, 3 runs (4 atoms, 4 bands): from 5 s (132 irreducible k-points) to 8 s (728 irreducible k-points) on 4 vCPUs (AMD EPYC), summing to 19 s.", "Together these used 6.3 vCPU-minutes."]}}